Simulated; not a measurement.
{"formula": "Li8N2Se", "space_group": "I4_1md", "property": "phonon spectrum", "method": {"name": "harmonic phonons by finite displacements in r²SCAN", "program": "The DFT code for the forces and phonopy 4.13 for the interpolation, with our own scripts for the force constants and sums", "known_error": "In our tests of r²SCAN on insulators without moments, the highest optical frequency at Γ, without any longitudinal shift, was typically 1.3% from the measured one (91 crystals) and the entropy at 298 K 1.2% (62), with nine in ten within about 6 and 4%, but one soft polar mode was 30% too low."}, "notes": ["The force constants are from frozen waves at 4 distinct wavevectors, on a superlattice that is at least 14 Å across.", "The LO–TO splitting is from Born charges and ε∞ found by perturbation theory with r²SCAN.", "The optical frequencies at Γ are without the shift of the longitudinal modes.", "The sums over the modes are given whether or not the crystal survives to each temperature, and leave out anharmonicity and thermal expansion.", "An instability between the calculated wavevectors could be missed, as could a weak one to a uniform strain.", "The Debye temperature is that of a Debye spectrum with the same mean frequency, and can lie far from the usual one, which rests on the sound waves.", "The dispersion's lines are in the reciprocal axes of the conventional cell, and run from Γ up to the wave that doubles the primitive cell. A point with * is interpolated, which is least sure for the lowest branches, and can make a real mode imaginary. At ζ = 0 the longitudinal modes have their shift for that direction.", "Wavevectors q are in the reciprocal axes of the conventional cell.", "The remaining notes are on the crystal's structure and ground state.", "The gap in r²SCAN is typically 20 to 30% too narrow, by our tests."], "values": {"has_imaginary_modes": false, "highest_frequency_cm-1": 720, "optical_frequencies_at_gamma_cm-1": [86, 86, 105, 105, 113, 113, 120, 121, 185, 189, 191, 191, 211, 222, 222, 249, 255, 259, 270, 270, 300, 306, 309, 309, 324, 350, 350, 356, 372, 380, 380, 388, 394, 394, 403, 416, 416, 420, 430, 443, 455, 455, 463, 463, 465, 473, 509, 510, 510, 550, 552, 563, 563, 564, 584, 592, 596, 639, 639, 657, 670, 698, 698], "highest_longitudinal_frequency_at_gamma_cm-1": 713, "frequencies_at_zone_boundary_cm-1": {"q = (1/2, 0, 1/2)": [71, 77, 85, 91, 93, 113, 116, 121, 121, 146, 167, 183, 183, 205, 213, 220, 232, 236, 248, 250, 261, 282, 285, 286, 302, 321, 322, 333, 343, 344, 349, 368, 374, 376, 378, 384, 390, 396, 412, 413, 421, 431, 438, 440, 456, 464, 490, 493, 510, 513, 520, 540, 550, 551, 564, 571, 573, 575, 579, 580, 636, 650, 666, 677, 698, 720], "q = (0, 0, 1)": [71, 71, 95, 95, 105, 105, 131, 131, 159, 159, 174, 174, 198, 198, 214, 214, 221, 221, 258, 258, 263, 263, 263, 263, 305, 305, 316, 316, 347, 347, 364, 364, 375, 375, 397, 397, 411, 411, 426, 426, 427, 427, 429, 429, 450, 450, 475, 475, 508, 508, 522, 522, 570, 570, 572, 572, 575, 575, 585, 585, 632, 632, 682, 682, 698, 698], "q = (1/2, 1/2, 0)": [73, 73, 96, 96, 101, 101, 112, 112, 150, 150, 172, 172, 206, 206, 216, 216, 239, 239, 256, 256, 263, 263, 288, 288, 311, 311, 333, 333, 352, 352, 354, 354, 374, 374, 385, 385, 392, 392, 411, 411, 421, 421, 430, 430, 467, 467, 491, 491, 515, 515, 529, 529, 549, 549, 558, 558, 562, 562, 582, 582, 643, 643, 673, 673, 716, 716]}, "dispersion_cm-1": {"(ζ, 0, 0)": {"ζ = 0": [0, 0, 0, 86, 90, 105, 109, 113, 120, 121, 144, 185, 189, 191, 195, 211, 222, 224, 249, 255, 259, 270, 272, 300, 306, 309, 310, 324, 350, 352, 356, 372, 380, 388, 394, 394, 394, 403, 416, 417, 420, 430, 443, 455, 463, 463, 465, 473, 506, 509, 510, 547, 550, 552, 563, 564, 577, 584, 592, 596, 639, 648, 657, 670, 698, 713], "ζ = 1/2*": [71, 77, 91, 93, 100, 105, 119, 122, 129, 144, 157, 173, 183, 201, 206, 213, 227, 240, 256, 258, 266, 274, 286, 288, 294, 317, 320, 331, 341, 349, 360, 364, 375, 376, 378, 393, 399, 405, 407, 417, 419, 431, 435, 442, 446, 451, 491, 497, 509, 512, 521, 534, 550, 553, 563, 570, 571, 573, 582, 585, 635, 646, 669, 678, 698, 720], "ζ = 1": [71, 71, 95, 95, 105, 105, 131, 131, 159, 159, 174, 174, 198, 198, 214, 214, 221, 221, 258, 258, 263, 263, 263, 263, 305, 305, 316, 316, 347, 347, 364, 364, 375, 375, 397, 397, 411, 411, 426, 426, 427, 427, 429, 429, 450, 450, 475, 475, 508, 508, 522, 522, 570, 570, 572, 572, 575, 575, 585, 585, 632, 632, 682, 682, 698, 698]}, "(ζ, ζ, 0)": {"ζ = 0": [0, 0, 0, 86, 90, 105, 109, 113, 120, 121, 144, 185, 189, 191, 195, 211, 222, 224, 249, 255, 259, 270, 272, 300, 306, 309, 310, 324, 350, 352, 356, 372, 380, 388, 394, 394, 394, 403, 416, 417, 420, 430, 443, 455, 463, 463, 465, 473, 506, 509, 510, 547, 550, 552, 563, 564, 577, 584, 592, 596, 639, 648, 657, 670, 698, 713], "ζ = 1/4*": [60, 63, 81, 92, 95, 100, 108, 117, 136, 141, 164, 168, 176, 196, 211, 211, 225, 244, 244, 258, 267, 270, 276, 278, 310, 314, 324, 339, 344, 358, 359, 364, 366, 386, 387, 391, 396, 399, 407, 417, 417, 426, 432, 442, 445, 463, 494, 500, 513, 514, 522, 529, 546, 547, 560, 568, 569, 574, 586, 587, 642, 644, 666, 672, 708, 715], "ζ = 1/2": [73, 73, 96, 96, 101, 101, 112, 112, 150, 150, 172, 172, 206, 206, 216, 216, 239, 239, 256, 256, 263, 263, 288, 288, 311, 311, 333, 333, 352, 352, 354, 354, 374, 374, 385, 385, 392, 392, 411, 411, 421, 421, 430, 430, 467, 467, 491, 491, 515, 515, 529, 529, 549, 549, 558, 558, 562, 562, 582, 582, 643, 643, 673, 673, 716, 716]}, "(0, 0, ζ)": {"ζ = 0": [0, 0, 0, 86, 86, 105, 105, 113, 113, 120, 156, 185, 189, 191, 191, 211, 222, 222, 255, 259, 261, 270, 270, 300, 307, 309, 309, 324, 350, 350, 372, 373, 380, 380, 388, 394, 394, 413, 416, 416, 430, 443, 455, 455, 463, 463, 465, 473, 509, 510, 510, 520, 552, 563, 563, 564, 584, 584, 592, 600, 639, 639, 657, 670, 698, 698], "ζ = 1/2*": [59, 59, 88, 88, 95, 106, 119, 119, 127, 127, 173, 192, 192, 197, 201, 201, 206, 233, 248, 259, 260, 288, 288, 291, 297, 297, 320, 328, 328, 340, 364, 369, 369, 385, 389, 396, 396, 417, 421, 421, 423, 437, 443, 452, 453, 453, 473, 473, 515, 515, 515, 532, 548, 567, 569, 569, 579, 581, 588, 590, 636, 636, 671, 675, 698, 698], "ζ = 1": [71, 71, 95, 95, 105, 105, 131, 131, 159, 159, 174, 174, 198, 198, 214, 214, 221, 221, 258, 258, 263, 263, 263, 263, 305, 305, 316, 316, 347, 347, 364, 364, 375, 375, 397, 397, 411, 411, 426, 426, 427, 427, 429, 429, 450, 450, 475, 475, 508, 508, 522, 522, 570, 570, 572, 572, 575, 575, 585, 585, 632, 632, 682, 682, 698, 698]}}, "density_of_states": {"bin_width_cm-1": 40, "percent_of_modes": [0, 3, 7, 5, 5, 6, 7, 6, 7, 10, 9, 5, 6, 6, 9, 1, 5, 3, 0]}, "mean_frequency_cm-1": 370, "mean_frequency_by_element_cm-1": {"Li": 394, "N": 409, "Se": 99}, "debye_temperature_of_the_mean_frequency_K": 709, "widest_gap_cm-1": 32, "branch_groups": [{"branches": 60, "range_cm-1": [0, 600], "kinetic_energy_percent": {"Li": 71, "N": 19}}, {"branches": 2, "range_cm-1": [632, 650], "kinetic_energy_percent": {"Li": 87, "N": 13}}, {"branches": 2, "range_cm-1": [657, 682], "kinetic_energy_percent": {"Li": 95}}, {"branches": 2, "range_cm-1": [698, 720], "kinetic_energy_percent": {"Li": 79, "N": 21}}], "zero_point_energy_meV_per_atom": 68.7, "vibrational_free_energy_meV_per_atom": {"50 K": 69, "100 K": 67, "200 K": 60, "298 K": 45, "600 K": -36, "1000 K": -199}, "vibrational_entropy_J_per_K_mol_atoms": {"50 K": 1.0, "100 K": 3.9, "200 K": 11.2, "298 K": 17.8, "600 K": 32.7, "1000 K": 44.9}, "isochoric_heat_capacity_J_per_K_mol_atoms": {"50 K": 2.3, "100 K": 6.7, "200 K": 14.5, "298 K": 18.8, "600 K": 23.1, "1000 K": 24.2}, "isochoric_specific_heat_at_298_K_J_per_g_K": 1.27, "mean_on_site_force_constant_N_per_m": {"Li": 75, "N": 154, "Se": 54}, "rms_displacement_along_one_axis_at_298_K_Å": {"Li": 0.131, "N": 0.086, "Se": 0.111}, "rms_displacement_along_one_axis_at_0_K_Å": {"Li": 0.089, "N": 0.06, "Se": 0.049}, "rms_displacement_by_axis_at_298_K_Å": {"Li": {"c": 0.128, "perpendicular to c": 0.132}, "N": {"c": 0.09, "perpendicular to c": 0.084}, "Se": {"c": 0.102, "perpendicular to c": 0.115}}}, "structure": {"cell": {"a": 7.02, "c": 9.897}, "sites": [["Li", "4a", 0, 0, 0], ["Li", "4a", 0, 0, 0.4229], ["Li", "8b", 0, 0.1533, 0.1935], ["Li", "16c", 0.1881, 0.2353, 0.5584], ["N", "8b", 0, 0.2685, 0.3841], ["Se", "4a", 0, 0, 0.7349]], "relaxed_in": "r²SCAN", "starting_structure": "a calculated one from the Materials Project"}, "ground_state": {"method": "r²SCAN", "program": "dft", "energy_above_hull_meV_per_atom": 0, "magnetic_order": "none"}, "notes_on_the_results": {"notes": ["The zone's boundary is listed only where a wave doubles the cell. The softest mode there has 93% of its kinetic energy on Se, and moves the atoms mostly perpendicular to c. Se moves furthest."]}, "run_times": {"this_property": ["r²SCAN single point (22 atoms, 4×4×4 k-mesh): 21 s on 4 vCPUs (AMD EPYC).", "r²SCAN single point, 85 runs: from 7 s (22 atoms, 4×4×4 k-mesh) to 20 s (44 atoms, 32 k-points) on 16 vCPUs (AMD EPYC), summing to 19 min.", "r²SCAN DFPT permittivity and Born charges with their ground state (22 atoms, 75 k-points, further k-points of its own for the field's response): 12 s on 16 vCPUs (AMD EPYC).", "phonopy, phonon spectrum and thermal properties from given force constants (22 atoms): 21 s on 4 vCPUs (Intel Xeon).", "phonopy, phonon density of states from given force constants (22 atoms): 9 s on 4 vCPUs (Intel Xeon).", "phonopy, phonon dispersion from given force constants (22 atoms): 2 s on 4 vCPUs (Intel Xeon).", "Together these used 5.2 vCPU-hours."]}}